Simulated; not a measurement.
{"formula": "Hg2Co2SF6", "space_group": "Fd-3m", "property": "orbital make-up of the electronic states", "method": {"name": "r²SCAN+U (U = 2.3 eV on Co), with Löwdin's projections of the states", "program": "our DFT code", "known_error": "In our tests on eleven compounds of Cr to Ni, VASP's U, which acts on other orbitals than our DFT code's, gave the d states 1 to 9 points more of the valence edge, in one made the lowest empty state another band's, and moved the d states' centre up by up to 0.4 eV and the anion's p down by up to 0.6 in the five where those were compared, while another choice of orbitals often changes a share by 10 to 60% of itself."}, "notes": ["Our DFT code projects the states on free atoms' orbitals, made orthogonal by Löwdin's method, and our own script averages over energy, so counts and shares are approximate.", "A shell's centre is the mean energy of the middle 80% of its filled states, over all its element's atoms, and its marks are the means around their 10% and 90% points. Its count includes its share of the bonds, so a formally empty shell has one too.", "What a shell has below the lowest energy that is counted, as in the 2s bands of N, O and F, is left out, so its count can be short.", "Energies are from the valence-band top, and states are counted down to −12 eV, or −17 for Hg 5d. A shell may have gaps between its marks, so its centre is a mean and needn't be a level. Weight in a distant band can pull a mark far out, and the centre too.", "The U lowers the filled states of the shell that it acts on and raises the empty ones, so these figures depend on its size.", "The shares of the highest filled and the lowest empty state are means over any states that are degenerate with them. Those within 0.3 eV can differ, since a flatter band nearby can outweigh that state.", "These states are calculated without spin–orbit coupling, which would split Hg 5d.", "The remaining notes are on the crystal's structure and ground state.", "In our tests on five chlorides and bromides, the gap in r²SCAN with a U was up to 1.5 eV too narrow. We have tested no fluoride, whose gap may be several eV too narrow.", "r²SCAN+U can choose the wrong magnetic order, or give one to a crystal that really has none."], "caution": "Some of these results are doubtful; see the notes after them.", "structure": {"origin_choice": 2, "cell": {"a": 10.819}, "sites": [["Hg", "16c", 0, 0, 0], ["Co", "16d", 0.5, 0.5, 0.5], ["S", "8a", 0.125, 0.125, 0.125], ["F", "48f", 0.4279, 0.125, 0.125]], "relaxed_in": "r²SCAN+U (U = 2.3 eV on Co)", "starting_structure": "a guess, made by putting other elements into another crystal's structure, and relaxing or resizing it with learned potentials"}, "values": {"filled_shells": {"Hg 5d": {"electrons_per_atom": 9.9, "centre_eV": -6.59, "lower_mark_eV": -8.1, "upper_mark_eV": -4.6}, "Co 3d": {"electrons_per_atom": 7.1, "centre_eV": -2.27, "lower_mark_eV": -5.3, "upper_mark_eV": -0.2}, "S 3p": {"electrons_per_atom": 4.8, "centre_eV": -4.77, "lower_mark_eV": -8.7, "upper_mark_eV": -2.2}, "F 2p": {"electrons_per_atom": 5.8, "centre_eV": -3.85, "lower_mark_eV": -5.6, "upper_mark_eV": -2.0}}, "shares_within_0.3_eV_of_the_valence_band_top_percent": {"Co 3d": 84, "F 2p": 14, "S 3p": 1, "Hg 5d": 1, "the rest": 1}, "shares_within_0.3_eV_of_the_conduction_band_bottom_percent": {"F 2p": 4, "Hg 5d": 3, "S 3p": 3, "Co 3d": 1, "the rest": 89}, "shares_of_the_highest_filled_state_percent": {"Co 3d": 76, "F 2p": 19, "S 3p": 3, "Hg 5d": 2}, "shares_of_the_lowest_empty_state_percent": {"Hg 5d": 4, "F 2p": 3, "Co 3d": 1, "the rest": 93}}, "ground_state": {"method": "r²SCAN+U", "program": "our DFT code", "energy_above_hull_meV_per_atom": 0, "magnetic_order": "antiferromagnetic"}, "notes_on_the_results": {"notes": ["The rest of the states lies in shells that aren't named, such as most elements' outer s, or in no orbital, as between the atoms. At the conduction-band bottom it is so large that the named shells are a poor description. Most metals' empty p shells aren't projected on, so their neighbours' counts and shares take in part of that weight.", "The remaining notes are on the crystal's structure and ground state.", "The electrons with a U may settle in several states, and this is the lowest that a search found in this cell."]}, "run_times": {"this_property": ["Our DFT code, r²SCAN+U single point with density of states (22 atoms, 4×4×4 k-mesh, 9×9×9 k-mesh for the density of states, spin-polarised): 93 s on 16 vCPUs (Intel Xeon)."]}}